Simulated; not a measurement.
{"formula": "Pd8Ga2Al", "space_group": "Immm", "property": "orbital make-up of the electronic states", "method": {"name": "r²SCAN, with Löwdin's projections of the states", "program": "our DFT code", "known_error": "In our tests on 61 crystals, our DFT code and VASP agreed within 0.05 eV on a centre and 1 point on a share nine times in ten, but another choice of orbitals often changes a share by 10 to 60% of itself, and typically moves a centre by 0.1 eV, or by 0.3 for an early metal's d and 0.7 for a metal's p."}, "notes": ["Our DFT code projects the states on free atoms' orbitals, made orthogonal by Löwdin's method, and our own script averages over energy, so counts and shares are approximate.", "A shell's centre is the mean energy of the middle 80% of its filled states, over all its element's atoms, and its marks are the means around their 10% and 90% points. Its count includes its share of the bonds, so a formally empty shell has one too.", "Energies are from the Fermi level, and states are counted down to −12 eV, or −17 for Ga 4s, Ga 4p and Al 3p. A shell may have gaps between its marks, so its centre is a mean and needn't be a level. Weight in a distant band can pull a mark far out, and the centre too.", "Densities of states are of both spins, and are converged to about 5%, except beside narrow peaks and in dips. Those at the Fermi level are averaged over about 0.1 eV, so beside a steep edge they take in its tail.", "The rest of the states lies in shells that aren't named, such as most elements' outer s, or in no orbital, as between the atoms. Most metals' empty p shells aren't projected on, so their neighbours' counts and shares take in part of that weight."], "values": {"filled_shells": {"Pd 4d": {"electrons_per_atom": 9.3, "centre_eV": -2.82, "lower_mark_eV": -4.8, "upper_mark_eV": -1.0}, "Ga 4s": {"electrons_per_atom": 1.2, "centre_eV": -7.0, "lower_mark_eV": -8.5, "upper_mark_eV": -1.7}, "Ga 4p": {"electrons_per_atom": 2.0, "centre_eV": -3.66, "lower_mark_eV": -5.7, "upper_mark_eV": -0.7}, "Al 3p": {"electrons_per_atom": 1.9, "centre_eV": -3.94, "lower_mark_eV": -5.8, "upper_mark_eV": -1.2}}, "states_at_the_fermi_level_per_eV_per_atom": 0.31, "mean_states_per_eV_per_atom_in_ranges_from_the_fermi_level": {"−1.5 to 0 eV": 1.02, "−0.3 to 0 eV": 0.38, "0 to 0.3 eV": 0.31, "0 to 1.5 eV": 0.28}, "shares_at_the_fermi_level_percent": {"Pd 4d": 54, "Ga 4p": 18, "Al 3p": 6, "Ga 4s": 5, "the rest": 17}, "states_at_the_fermi_level_per_eV_per_atom_of_its_element": {"Pd 4d": 0.23, "Ga 4s": 0.079, "Ga 4p": 0.31, "Al 3p": 0.21}}, "structure": {"cell": {"a": 4.056, "b": 6.926, "c": 11.69}, "sites": [["Pd", "4g", 0, 0.3066, 0], ["Pd", "4i", 0, 0, 0.1411], ["Pd", "8l", 0, 0.2245, 0.339], ["Ga", "4j", 0.5, 0, 0.3108], ["Al", "2b", 0, 0.5, 0.5]], "relaxed_in": "r²SCAN", "starting_structure": "a calculated one from the Alexandria database"}, "ground_state": {"method": "r²SCAN", "program": "our DFT code", "energy_above_hull_meV_per_atom": 32, "magnetic_order": "none"}, "notes_on_the_results": {"notes": ["Within 1.5 eV of the Fermi level the density of states, per eV and atom and averaged over about 0.1 eV, is highest (1.69) at −1.30 eV. Within 1.5 eV of the Fermi level it is lowest (0.26) at +0.75 eV."]}, "run_times": {"this_property": ["Our DFT code, r²SCAN single point with density of states (11 atoms, 9×9×9 k-mesh, 17×17×17 k-mesh for the density of states): 2.3 min on 16 vCPUs (Intel Xeon)."]}}